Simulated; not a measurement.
{"formula": "SrPdP", "space_group": "P-6m2", "property": "electric field gradients and quadrupole couplings", "method": {"name": "r²SCAN", "program": "dft", "known_error": "In our tests on 74 crystals, 83 quadrupole couplings of various elements lay typically 10% from the measured ones, and within 25% four times in five, though small ones can be far off."}, "notes": ["The gradients are for atoms at rest. Vzz is the tensor's principal value of largest size. A coupling is the size of eQVzz/h, for the isotope's tabulated quadrupole moment Q (Stone, IAEA, INDC(NDS)-0833, 2021)."], "caution": "Some of these results are doubtful; see the notes after them.", "structure": {"cell": {"a": 4.133, "c": 4.472}, "sites": [["Sr", "1a", 0, 0, 0], ["Pd", "1d", "1/3", "2/3", 0.5], ["P", "1f", "2/3", "1/3", 0.5]], "relaxed_in": "r²SCAN", "starting_structure": "a calculated one from the Alexandria database"}, "values": {"sites": {"Sr": {"Vzz_1e21_V_per_m2": -3.54, "asymmetry": 0.0, "Vzz_axis": "along c", "isotope": "87Sr", "quadrupole_coupling_size_MHz": 26.1, "highest_NQR_line_MHz": 4.36}, "Pd": {"Vzz_1e21_V_per_m2": null}, "P": {"Vzz_1e21_V_per_m2": -3.85, "asymmetry": 0.0}}}, "ground_state": {"method": "r²SCAN", "program": "dft", "energy_above_hull_meV_per_atom": 0, "magnetic_order": "none"}, "notes_on_the_results": {"notes": ["In 10²¹ V/m², Vzz comes out as +9.32 (asymmetry 0.00) at Pd. That isn't given as a value, since it's what is left of large parts that cancel, on which our codes have disagreed.", "At P, a coarser mesh of k-points may change the gradient by up to a quarter, or by 0.04 × 10²¹ V/m² where it is small."]}, "run_times": {"this_property": ["r²SCAN single point with electric field gradients (3 atoms, 18,225 k-points): 14 s on 16 vCPUs (AMD EPYC).", "r²SCAN single point with electric field gradients (3 atoms, 7,200 k-points): 15 s on 4 vCPUs (AMD EPYC).", "Together these used 4.7 vCPU-minutes."]}}